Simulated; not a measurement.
{"subject": "In₂O₃ with Mo on 3.12% of the In sites (9.5×10²⁰ cm⁻³)", "series": ["Dopants on 3.12% of the In sites of In₂O₃ (9.5×10²⁰ cm⁻³)", "Mo on In in In₂O₃"], "host": {"name": "In₂O₃", "space_group": "Ia-3", "conventional_vectors_ang": {"a": [0.0, 0.0, -10.157], "b": [0.0, 10.157, 0.0], "c": [10.157, 0.0, 0.0]}, "about": "Its lattice was relaxed beforehand in our DFT code, with r²SCAN.", "conduction_edge_at": "Γ", "valence_edge_at": "0.19 of the way from Γ to H"}, "cell": {"about": "One neutral dopant in a periodic cell with the undoped lattice, so the dopants form an ordered array, all of them substitutional, with no pairs, clusters or compensating defects. It doesn't show whether so much can be dissolved, or how much of it would be active in a real sample. In particular, one neutral dopant can't form a negative DX centre by taking another's electron.", "formula": "In31O48Mo", "nearest_dopants_apart_ang": 10.2, "vectors_ang": [[10.157, 0.0, 0.0], [0.0, 10.157, 0.0], [0.0, 0.0, 10.157]]}, "structure": {"method": "r²SCAN in VASP 6.6.1 (our patched build), on a k-mesh of 3×3×3, through Γ, with our own optimiser. PBEsol first relaxed 14 starts with no symmetry in a cell of 80 atoms: the dopant on each of the 2 distinct sites, and on the best one or two, with its neighbours moved out or in, with a bond broken in either of two ways, and shaken. r²SCAN then relaxed the lowest few there, each with the symmetry that it nearly had, and the best once more with no symmetry and a bond stretched. That search was repeated in a cell of 40 atoms, where free electrons cost more, and its best form, if new, was tried too. A form with less symmetry is taken only if it's lower by about 0.03 eV. In r²SCAN, a dopant whose valence differs from the replaced atom's began with a moment, and unless one is given lost it, or was lower without it. A hybrid's own relaxation, which wasn't run, might trap a carrier that this leaves free.", "known_error": "The search can miss a lower form for a dopant with two or more spare electrons. ", "site": "In 8b, beside 6 O", "point_group": "-3", "keeps_the_site's_symmetry": true, "dopant's_move_ang": 0.0, "bonds_ang": ["O 2.124", "O 2.124", "O 2.124", "O 2.124", "O 2.124", "O 2.124"], "moment_bohr_magnetons": 2.83, "the_replaced_atom's_bonds_ang": ["O 2.183", "O 2.183", "O 2.183", "O 2.183", "O 2.183", "O 2.183"], "atoms_near_the_dopant_ang": ["Mo 0.000 0.000 0.000", "O 0.942 -1.381 -1.311", "O 1.311 -0.942 1.381", "O 1.381 1.311 -0.942", "O -0.942 1.381 1.311", "O -1.311 0.942 -1.381", "O -1.381 -1.311 0.942", "In 2.195 0.006 -2.539", "In -2.539 2.195 0.006", "In -0.006 2.539 -2.195", "In -2.195 -0.006 2.539", "In 2.539 -2.195 -0.006", "In 0.006 -2.539 2.195", "In -2.872 -0.001 -2.529", "In 2.529 2.872 0.001", "In 0.001 2.529 2.872", "In 2.872 0.001 2.529", "In -2.529 -2.872 -0.001", "In -0.001 -2.529 -2.872", "O -0.961 -3.653 -1.340", "O 1.340 0.961 3.653", "O 3.653 1.340 0.961", "O 0.961 3.653 1.340", "O -1.340 -0.961 -3.653", "O -3.653 -1.340 -0.961", "O 0.969 1.426 -3.734", "O 3.734 -0.969 -1.426", "O 1.426 -3.734 0.969", "O -0.969 -1.426 3.734", "O -3.734 0.969 1.426", "O -1.426 3.734 -0.969"], "other_forms": [{"energy_over_it_eV": 0.03, "site": "In 24d, beside 6 O", "point_group": "2", "keeps_the_site's_symmetry": true, "dopant's_move_ang": 0.03, "bonds_ang": ["O 2.014", "O 2.014", "O 2.018", "O 2.018", "O 2.170", "O 2.170"], "moment_bohr_magnetons": 2.05}, {"energy_over_it_eV": 1.25, "site": "In 8b, beside 6 O", "point_group": "-3", "keeps_the_site's_symmetry": true, "dopant's_move_ang": 0.0, "bonds_ang": ["O 2.039", "O 2.039", "O 2.039", "O 2.039", "O 2.039", "O 2.039"]}], "notes": ["Another site or form lies close, and the other methods might prefer it."]}, "lattice_strain": {"method": "r²SCAN in VASP 6.6.1 (our patched build): the doped cell's stress, less the undoped cell's and corrected for the plane waves' cutoff and the forces left on its atoms, over the host's stiffness. This is the strain that would free the cell, to first order, averaged over the dopant's orientations. It includes the free carriers' own effect. The bands below are at the undoped lattice, and the gap's further change is the undoped host's under this strain, in r²SCAN.", "known_error": "Against measured lattices, for 17 dopants in Si, Ge, diamond, GaAs, GaSb and two oxides, the median error in the strain over the dopants' density was 0.25 Å³, or 9%, with every sign right, which passed our check. In those oxides, Nb's in SrTiO₃ was 1% too large, and Sn's in In₂O₃ 37% too small. It has no layered host. ", "gap's_further_change_eV": 0.008}, "bands": {"method": "Each method is a self-consistent run in VASP 6.6.1 (our patched build) on the structure above, with a Gaussian smearing of 0.08 eV and no spin–orbit coupling. Our own script unfolds its orbitals by projecting them on the host's Bloch states. A doped cell's band edge is where most of the weight of the host's edge state has gone, so the dopant's own states may lie in the gap beyond it. Where the dopant splits degenerate states, an edge or valley is the mean of those that fold onto one k-point of the cell. Changes are from the same cell with no dopant, and an edge's own shift is against the mean potential at the cores of the host's atoms beyond the dopant's neighbours. A share on an atom is that of the weight within all the atoms' spheres. Carriers count as free where over half of their orbital (or 35%, if that gives a whole number of them) lies on the host's few states nearest the edge, or nearly all on its nearest dozen, and the edge itself holds some. Two filled orbitals that share one such state evenly count as one. The plane waves reach 430 eV, with the PAW files In_d_GW, Mo_sv and O_GW. The undoped host's Fermi surface for that many carriers comes from fine k-meshes of its primitive cell, in the same method, at 0 K, and gives the rigid bands' values. The unfolded band's shift and slope at one pair of k-points then give the values with the dopant, and those with the same carriers in a uniform background in its place. Those points lie away from the array's Bragg planes, on HSE06's surface for the nearest of 0.5, 1, 2 or 3 carriers in the cell. An ordered array also slows an orbital just by mixing in the host's states that it folds nearby, as a random alloy wouldn't. So the slope is divided by that which the same mixture of up to 14 of the nearest would have in the rigid bands. The Fermi level and the edges keep the array's repulsion between those states, except among nearly level ones, whose mean is taken. The optical mass is ne²/ε₀ωp², with ωp unscreened, so a measured plasma edge lies lower by about √ε∞. It has no enhancement by phonons. None of these functionals has the carriers' dynamical screening, which narrows a real doped crystal's gap, and only the hybrid has part of their exchange. The absorption edge is the lowest vertical transition that the carriers don't block, whether or not it's allowed, with no excitons or band tails. The band that holds no carriers is taken to shift as its edge does. The array folds host states near the conduction edge onto each other, and the dopant's self-consistent potential mixes them. The scattering potential is the root-mean-square matrix element between those that first become nearly level, about 1.21 eV from the edge and 0.62 Å⁻¹ apart, times the cell's volume. Where a second band is nearly level at the same wavevector, the mean includes the element with it too, which may be zero by symmetry. In the Born approximation the rate of scattering between them goes as its square. It isn't a mobility, and says nothing of scattering between other states. It's left out where the dopant mixes them strongly with further levels. Levels are from the doped cell's valence edge, and their ranges are over the k-points that were run. The dopant's own are the states with over a quarter of their weight on it, within the energies that were looked at.", "known_error": "The masses missed our check against measured plasma energies: for 10 pairs of host and dopant, HSE06's median error was 32%, and the meta-GGAs' 19 to 34%. In HSE06, Mo in In₂O₃ got no mass, and counts as a miss. P in Ge was within 1%, Sn in In₂O₃ about 10% too light, C in GaAs 45% too heavy, and Nb in SrTiO₃ 65% too light. Two labs' masses for Al in ZnO themselves differ by a factor of 1.8. The rise of the absorption edge, or of the Fermi level over the valence edge, missed our check: for 10 donors in oxides and GaN, HSE06's was always above the measured one, by a median of 0.24 eV, or 82%, and the meta-GGAs' by 0.23 to 0.29 eV. It had the right order in 39 of the 41 pairs of one lab's samples that differ by over 0.05 eV. The gap's narrowing by carriers missed our check: for Si in β-Ga₂O₃ and Zn in GaAs, HSE06 gave only about 12% of that inferred from measurements, and the meta-GGAs about 5%. Which of a dopant's carriers are bound, and its own levels, weren't checked against measurements, and one dopant in a cell can't be a mixture of charge states. Mo on 6.25% of In₂O₃'s In sites has no free electrons here in HSE06, though measured Mo-doped films have 2 to 5×10²⁰ cm⁻³. In our tests on F in ZnO and Al in Si, a cutoff of 620 eV with finer grids moved the meta-GGAs' change of gap, Fermi level and mass by at most 1%. For Al in 54 atoms of Si, a finer k-mesh moved HSE06's by 3%, 1% and under 1%. The array's shape matters. For 147 dopants in two shapes of cell, scaled to one concentration, r²SCAN's change of gap differed by a median of 0.012 eV (28% of it), and for one in ten by over 0.04 eV, or more than its own size. Between two shapes of cell, for 120 donors and acceptors in r²SCAN, the dopant's effect on the Fermi level differed by a median of 0.006 eV (2% of its depth), and for one in ten by over 0.04 eV (9%). Its effect on the mass differed by under 4% of the mass for nine in ten. ", "HSE06, a screened hybrid": {"k_mesh": "2×2×2, shifted off Γ", "spin": "It was started with a moment, and the array's moments are all parallel. An edge's level is the two spins' mean.", "outcome": "It gives no free carriers.", "moment_bohr_magnetons": {"cell": 3.0, "in_the_dopant's_sphere": 2.53, "in_its_neighbours'": 0.01}, "undoped_gap_eV": 2.587, "gap_change_eV": 0.135, "conduction_edge": {"shift_eV": 0.114, "weight_kept_percent": 84, "on_the_dopant_percent": 7.0, "split_in_the_majority_spin_between": [{"shift_eV": -0.274, "weight_percent": 15}, {"shift_eV": 0.129, "weight_percent": 84}], "minority_spin_over_majority_eV": -0.031}, "valence_edge": {"shift_eV": -0.022, "weight_kept_percent": 92, "on_the_dopant_percent": 0.2, "minority_spin_over_majority_eV": 0.016}, "gap_between_the_cell's_filled_and_empty_bands_at_the_k_points_run_eV": 0.238, "conduction_band_at_the_level_that_one_electron_for_each_dopant_would_reach": {"slope_over_the_undoped_band's": 0.98, "with_only_the_seven_nearest_put_down_to_the_array": 0.98, "with_the_array's_own_slowing": 0.97, "weight_kept_percent": 97, "on_the_dopant_percent": 1.2, "mostly_in_its_shell": "d", "on_the_replaced_atom_when_undoped_percent": 1.7}, "scattering_potential_for_electrons_eV_ang3": 64.0, "impurity_bands_in_the_gap": [{"spin": "majority", "mean_eV": 2.43, "range_eV": [2.34, 2.47], "filled_percent": 100, "on_the_dopant_percent": 78, "on_its_neighbours_percent": 11, "can_hold_electrons": 3}], "dopant's_own_levels": [{"shell": "d", "lies": "in the gap", "spin": "majority", "mean_eV": 2.43, "range_eV": [2.35, 2.47], "filled_percent": 100, "on_the_dopant_percent": 78}], "energies_looked_at_eV": [-1.2, 6.2], "notes": ["The cell's own gap is narrower than that between these edges, since other states lie between them."]}, "r²SCAN, a meta-GGA": {"k_mesh": "3×3×3, through Γ", "spin": "It was started with a moment, and the array's moments are all parallel. An edge's level is the two spins' mean.", "outcome": "States that aren't host-like lie at the Fermi level and pin it, so each dopant gives about 0.22 free electrons to the host's conduction band, or 2.1×10²⁰ cm⁻³. That is our estimate of what the band holds once it has one Fermi level with those states, whose own levels are held fixed. The run's coarse k-mesh counts 0.14. It's more sensitive still to the dopant's bonds, which are r²SCAN's in every method. ", "moment_bohr_magnetons": {"cell": 2.83, "in_the_dopant's_sphere": 2.35, "in_its_neighbours'": 0.04}, "undoped_gap_eV": 1.647, "gap_change_eV": 0.094, "conduction_edge": {"shift_eV": 0.063, "weight_kept_percent": 93, "on_the_dopant_percent": 3.4, "minority_spin_over_majority_eV": 0.048}, "valence_edge": {"shift_eV": -0.031, "weight_kept_percent": 92, "on_the_dopant_percent": 0.2, "minority_spin_over_majority_eV": 0.012}, "free_electrons": {"with_the_dopant": {"fermi_level_above_the_conduction_edge_eV": 0.531, "fermi_level_above_the_valence_edge_eV": 2.272, "absorption_edge's_rise_eV": 0.618}, "undoped_with_rigid_bands": {"fermi_level_above_the_conduction_edge_eV": 0.537, "absorption_edge's_rise_eV": 0.537, "optical_mass_in_electron_masses": 0.281, "unscreened_plasma_energy_eV": 1.02, "states_at_the_fermi_level_per_eV_cm3": 6.9e+20}, "rigid_bands'_change_with_spin_orbit_coupling": {"fermi_level's_depth_eV": -0.001, "optical_mass_percent": 0}}, "conduction_band_at_the_level_that_0.5_electrons_for_each_dopant_would_reach": {"slope_over_the_undoped_band's": 0.96, "with_only_the_seven_nearest_put_down_to_the_array": 0.96, "with_the_array's_own_slowing": 0.95, "weight_kept_percent": 96, "on_the_dopant_percent": 1.9, "mostly_in_its_shell": "d", "on_the_replaced_atom_when_undoped_percent": 1.9}, "scattering_potential_for_electrons_eV_ang3": 58.0, "dopant's_own_levels": [{"shell": "d", "lies": "in the conduction band", "spin": "majority", "mean_eV": 2.19, "range_eV": [2.06, 2.27], "filled_percent": 95, "on_the_dopant_percent": 76}, {"shell": "d", "lies": "in the conduction band", "spin": "minority", "mean_eV": 4.92, "range_eV": [4.65, 5.22], "filled_percent": 0, "on_the_dopant_percent": 55}], "energies_looked_at_eV": [-1.2, 5.2], "notes": ["The sampled k-points lie too far beyond this Fermi surface to give a mass with the dopant."]}, "TASK, a meta-GGA made for band gaps": {"k_mesh": "3×3×3, through Γ", "spin": "It was started with a moment, and the array's moments are all parallel. An edge's level is the two spins' mean.", "outcome": "It gives no free carriers.", "moment_bohr_magnetons": {"cell": 2.97, "in_the_dopant's_sphere": 2.6, "in_its_neighbours'": -0.11}, "undoped_gap_eV": 2.672, "gap_change_eV": 0.122, "conduction_edge": {"shift_eV": 0.099, "weight_kept_percent": 87, "on_the_dopant_percent": 5.8, "split_in_the_majority_spin_between": [{"shift_eV": -0.278, "weight_percent": 12}, {"shift_eV": 0.1, "weight_percent": 86}], "minority_spin_over_majority_eV": -0.002}, "valence_edge": {"shift_eV": -0.024, "weight_kept_percent": 92, "on_the_dopant_percent": 0.2, "minority_spin_over_majority_eV": 0.009}, "gap_between_the_cell's_filled_and_empty_bands_at_the_k_points_run_eV": 0.117, "conduction_band_at_the_level_that_one_electron_for_each_dopant_would_reach": {"slope_over_the_undoped_band's": 0.98, "with_only_the_seven_nearest_put_down_to_the_array": 0.98, "with_the_array's_own_slowing": 0.97, "weight_kept_percent": 97, "on_the_dopant_percent": 1.1, "mostly_in_its_shell": "d", "on_the_replaced_atom_when_undoped_percent": 1.7}, "scattering_potential_for_electrons_eV_ang3": 65.0, "impurity_bands_in_the_gap": [{"spin": "majority", "mean_eV": 2.59, "range_eV": [2.41, 2.68], "filled_percent": 99, "on_the_dopant_percent": 79, "on_its_neighbours_percent": 11, "can_hold_electrons": 3}], "dopant's_own_levels": [{"shell": "d", "lies": "in the gap", "spin": "majority", "mean_eV": 2.59, "range_eV": [2.41, 2.68], "filled_percent": 99, "on_the_dopant_percent": 79}, {"shell": "d", "lies": "in the conduction band", "spin": "minority", "mean_eV": 6.23, "range_eV": [5.98, 6.57], "filled_percent": 0, "on_the_dopant_percent": 54}], "energies_looked_at_eV": [-1.2, 6.3], "notes": ["The cell's own gap is narrower than that between these edges, since other states lie between them."]}, "LAK, a meta-GGA made for gaps and bonding": {"k_mesh": "3×3×3, through Γ", "spin": "It was started with a moment, and the array's moments are all parallel. An edge's level is the two spins' mean.", "outcome": "States that aren't host-like lie at the Fermi level and pin it, so each dopant gives about 0.12 free electrons to the host's conduction band, or 1.1×10²⁰ cm⁻³. That is our estimate of what the band holds once it has one Fermi level with those states, whose own levels are held fixed. The run's coarse k-mesh counts 0.07. It's more sensitive still to the dopant's bonds, which are r²SCAN's in every method. ", "moment_bohr_magnetons": {"cell": 2.93, "in_the_dopant's_sphere": 2.44, "in_its_neighbours'": 0.07}, "undoped_gap_eV": 1.913, "gap_change_eV": 0.082, "conduction_edge": {"shift_eV": 0.058, "weight_kept_percent": 81, "on_the_dopant_percent": 8.9, "split_in_the_majority_spin_between": [{"shift_eV": 0.023, "weight_percent": 81}, {"shift_eV": 0.299, "weight_percent": 17}], "minority_spin_over_majority_eV": 0.069}, "valence_edge": {"shift_eV": -0.024, "weight_kept_percent": 92, "on_the_dopant_percent": 0.2, "minority_spin_over_majority_eV": 0.013}, "free_electrons": {"with_the_dopant": {"fermi_level_above_the_conduction_edge_eV": 0.362, "fermi_level_above_the_valence_edge_eV": 2.357, "absorption_edge's_rise_eV": 0.435}, "undoped_with_rigid_bands": {"fermi_level_above_the_conduction_edge_eV": 0.359, "absorption_edge's_rise_eV": 0.356, "optical_mass_in_electron_masses": 0.266, "unscreened_plasma_energy_eV": 0.771, "states_at_the_fermi_level_per_eV_cm3": 5.3e+20}}, "conduction_band_at_the_level_that_one_electron_for_each_dopant_would_reach": {"slope_over_the_undoped_band's": 0.98, "with_only_the_seven_nearest_put_down_to_the_array": 0.98, "with_the_array's_own_slowing": 0.97, "weight_kept_percent": 96, "on_the_dopant_percent": 1.6, "mostly_in_its_shell": "d", "on_the_replaced_atom_when_undoped_percent": 1.8}, "scattering_potential_for_electrons_eV_ang3": 61.0, "dopant's_own_levels": [{"shell": "d", "lies": "in the conduction band", "spin": "majority", "mean_eV": 2.27, "range_eV": [2.14, 2.33], "filled_percent": 98, "on_the_dopant_percent": 78}, {"shell": "d", "lies": "in the conduction band", "spin": "minority", "mean_eV": 5.4, "range_eV": [5.0, 5.72], "filled_percent": 0, "on_the_dopant_percent": 52}], "energies_looked_at_eV": [-1.2, 5.5], "notes": ["The sampled k-points lie too far beyond this Fermi surface to give a mass with the dopant."]}, "agreement": "The methods disagree on the number of free carriers. At the undoped lattice the gap widens in HSE06, r²SCAN, TASK and LAK."}, "run_times": ["PBEsol relaxation of a doped cell in VASP, 14 runs (80 atoms): 547 to 2,216 s each on 16 vCPUs (AMD EPYC, Intel Xeon).", "r²SCAN relaxation of a doped cell in VASP, 12 runs (40 to 80 atoms): 1,010 to 10,138 s each on 32 vCPUs (AMD EPYC, Intel Xeon).", "PBEsol relaxation of a doped cell in VASP, 14 runs (40 atoms): 225 to 619 s each on 8 vCPUs (AMD EPYC, Intel Xeon).", "r²SCAN relaxation of a doped cell in VASP, 2 runs (40 atoms): 748 to 1,659 s each on 16 vCPUs (Intel Xeon).", "r²SCAN bands of the doped cell in VASP (80 atoms): 1,748 s on 32 vCPUs (AMD EPYC).", "r²SCAN bands of the undoped cell in VASP (80 atoms): 1,031 s on 32 vCPUs (AMD EPYC).", "TASK bands of the doped cell in VASP (80 atoms): 4,040 s on 32 vCPUs (AMD EPYC).", "the undoped cell's bands in VASP, with no result: 1,878 s on 32 vCPUs (Intel Xeon).", "TASK bands of the undoped cell in VASP (80 atoms): 966 s on 32 vCPUs (AMD EPYC).", "LAK bands of the doped cell in VASP (80 atoms): 2,149 s on 32 vCPUs (AMD EPYC).", "LAK bands of the undoped cell in VASP (80 atoms): 661 s on 32 vCPUs (Intel Xeon).", "the doped cell's bands in VASP, with no result as it stopped with an error: 27,800 s on 32 vCPUs (AMD EPYC).", "HSE06 bands of the doped cell in VASP (80 atoms): 27,541 s on 32 vCPUs (AMD EPYC).", "HSE06 bands of the undoped cell in VASP (80 atoms): 4,072 s on 32 vCPUs (AMD EPYC).", "r²SCAN stress of the doped cell in VASP (80 atoms): 2,231 s on 32 vCPUs (AMD EPYC).", "r²SCAN stress of the undoped cell in VASP (80 atoms): 1,470 s on 16 vCPUs (AMD EPYC)."]}